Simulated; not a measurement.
{"formula": "Sr2Pd4SnSb3", "space_group": "P-4m2", "property": "electric field gradients and quadrupole couplings", "method": {"name": "r²SCAN", "program": "our DFT code", "known_error": "In our tests on 74 crystals, 83 quadrupole couplings of various elements lay typically 10% from the measured ones, and within 25% four times in five, though small ones can be far off."}, "notes": ["The gradients are for atoms at rest. Vzz is the tensor's principal value of largest size. A coupling is the size of eQVzz/h, for the isotope's tabulated quadrupole moment Q (Stone, IAEA, INDC(NDS)-0833, 2021). A site's number counts its element's sites in the structure's order.", "Spin–orbit coupling is left out, which can move the gradients at and beside Sn and Sb. In our tests it moved some heavy elements' by next to nothing, and Bi's in Bi₂Se₃ by over half."], "caution": "Some of these results are doubtful; see the notes after them.", "values": {"sites": {"Sr": {"Vzz_1e21_V_per_m2": 1.43, "asymmetry": 0.69, "isotope": "87Sr", "quadrupole_coupling_size_MHz": 10.5, "highest_NQR_line_MHz": 1.68}, "Pd1": {"Vzz_1e21_V_per_m2": 1.39, "asymmetry": 0.0, "isotope": "105Pd", "quadrupole_coupling_size_MHz": 22.2, "highest_NQR_line_MHz": 6.66}, "Pd2": {"Vzz_1e21_V_per_m2": 0.98, "asymmetry": 0.0, "isotope": "105Pd", "quadrupole_coupling_size_MHz": 15.7, "highest_NQR_line_MHz": 4.71}, "Pd3": {"Vzz_1e21_V_per_m2": 1.77, "asymmetry": 0.94, "isotope": "105Pd", "quadrupole_coupling_size_MHz": 28.2, "highest_NQR_line_MHz": 7.55}, "Sn": {"Vzz_1e21_V_per_m2": -16.9, "asymmetry": 0.0}, "Sb1": {"Vzz_1e21_V_per_m2": -16.2, "asymmetry": 0.0, "Vzz_axis": "along c", "isotope": "121Sb", "quadrupole_coupling_size_MHz": 213, "highest_NQR_line_MHz": 63.9}, "Sb2": {"Vzz_1e21_V_per_m2": 3.63, "asymmetry": 0.65, "Vzz_axis": "along c (towards a neighbouring Pd)", "isotope": "121Sb", "quadrupole_coupling_size_MHz": 47.7, "highest_NQR_line_MHz": 13.4}}}, "structure": {"cell": {"a": 4.622, "c": 10.905}, "sites": [["Sr", "2g", 0, 0.5, 0.2408], ["Pd", "1a", 0, 0, 0], ["Pd", "1b", 0.5, 0.5, 0], ["Pd", "2g", 0, 0.5, 0.6304], ["Sn", "1c", 0.5, 0.5, 0.5], ["Sb", "1d", 0, 0, 0.5], ["Sb", "2g", 0, 0.5, 0.8731]], "relaxed_in": "r²SCAN", "starting_structure": "a calculated one from the Alexandria database"}, "ground_state": {"method": "r²SCAN", "program": "our DFT code", "energy_above_hull_meV_per_atom": 0, "magnetic_order": "none"}, "notes_on_the_results": {"notes": ["By Löwdin's projections, Sb1's p orbital along the axis of Vzz holds 1.27 electrons, and the two across it 1.06 each on average; Sb2's p orbital along the axis of Vzz holds 1.15 electrons, and the two across it 1.21 each on average. These counts move charge from anions to cations, so they compare only between sites with like neighbours, and to about 0.03 electron. In our tests such counts followed large changes of a gradient, but not always those of about 10%.", "The gradient at Pd1, Pd2 and Pd3 is what is left of large parts that cancel. In our repeats of gradients over 0.3 × 10²¹ V/m² that passed our other checks, our DFT code's and VASP's sizes differed by over a quarter at 3 of 36 sites of Pd and 12 of 55 of Pt.", "At Sr, Pd1, Pd2, Pd3 and Sn, a coarser mesh of k-points may change the gradient by up to a quarter, or by 0.04 × 10²¹ V/m² where it is small.", "Where the asymmetry is near 1, Vzz's sign and axis say little."]}, "run_times": {"this_property": ["Our DFT code, r²SCAN single point with electric field gradients (10 atoms, 1,620 k-points): 29 s on 16 vCPUs (AMD EPYC).", "Our DFT code, r²SCAN single point with electric field gradients (10 atoms, 784 k-points): 64 s on 4 vCPUs (AMD EPYC).", "Our DFT code, r²SCAN single point (10 atoms, 384 k-points): 50 s on 4 vCPUs (AMD EPYC).", "Together these used 15 vCPU-minutes."]}}